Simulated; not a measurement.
{"formula": "La7Y", "space_group": "Fm-3m", "property": "Bader charges", "method": {"name": "r²SCAN, with Bader's analysis of the density", "program": "our DFT code", "known_error": "In our tests on over 100 crystals, our DFT code's and VASP's mean charges of an element differed by 0.01 e in the median, and by about 0.3 e at most, in perchlorates, where our DFT code's match a calculation with all the electrons."}, "notes": ["A Bader charge is not an oxidation state: in a salt it's usually smaller, and in an alloy it also counts how the atoms share the space.", "Our own script averages the atoms' charges, and gives any maximum of the density on a bond between two like atoms of a non-metal or metalloid to those atoms.", "Electrons between the atoms, as in an electride, count as an atom's unless the density has a maximum there."], "structure": {"cell": {"a": 10.539}, "sites": [["La", "4a", 0, 0, 0], ["La", "24d", 0, 0.25, 0.25], ["Y", "4b", 0.5, 0.5, 0.5]], "relaxed_in": "r²SCAN", "starting_structure": "a calculated one from the Alexandria database"}, "values": {"mean_charges_e": {"La": -0.01, "Y": 0.08}, "mean_basin_volumes_Å3": {"La": 37.0, "Y": 33.8}}, "ground_state": {"method": "r²SCAN", "program": "our DFT code", "energy_above_hull_meV_per_atom": 16, "magnetic_order": "none"}, "notes_on_the_results": {"notes": ["The remaining notes are on the crystal's structure and ground state.", "An estimate puts this formula's other structure higher. It rests on a stored DFT result in our DFT code's r²SCAN+rVV10, shifted by a fit to the scale of our DFT code's r²SCAN. Only the shift depends on a structure that a learned potential relaxed."]}, "run_times": {"this_property": ["Our DFT code, r²SCAN single point with Bader charges (8 atoms, 7×7×7 k-mesh): 28 s on 4 vCPUs (AMD EPYC)."]}}